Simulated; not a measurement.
{"formula": "K2PoTeO6", "space_group": "Fm-3m", "property": "relaxed structure and formation energy", "method": {"name": "r²SCAN", "program": "our DFT code", "known_error": "On oxides and halides in our tests, it missed measured formation enthalpies by 0.07 eV per atom and volumes by 1% on average."}, "notes": ["A learned potential took the relaxation's first steps, and DFT finished it. No distortion of lower symmetry was looked for, except any that an order of spins or orbitals brings, so the crystal may be unstable against one.", "The values with spin–orbit coupling rest on a further run, with no atom moved. All the others leave it out. In our tests on six compounds, our DFT code and VASP differed by 0.01 eV per atom on average in the coupling's effect on the formation energy.", "The hull is built from a list of measured and predicted phases of these elements, in the same method. Most of those were relaxed by a learned potential and then loosely by DFT, which in a few left the potential's cell as it was.", "Without spin–orbit coupling, which lowers free atoms of Tl, Pb, Bi and Po, the cohesive energy is too high.", "The density takes Po's mass number as 209.", "Our list of phases has no other structure of this formula, so none was compared.", "Nearly all the compounds of Po from which the hull is built are copies of like elements' compounds, so a missing competing phase is likelier than usual.", "Polonium has no stable isotope, so this crystal is radioactive.", "Without spin–orbit coupling, the gap in r²SCAN of a compound of Pb, Bi or Po can be far wider than the real one, as it is in PbTe and Bi₂Te₃.", "With spin–orbit coupling a gap in r²SCAN is usually too narrow, so it needn't be nearer the real one than the gap without."], "structure": {"cell": {"a": 8.269}, "sites": [["K", "8c", 0.25, 0.25, 0.25], ["Po", "4a", 0, 0, 0], ["Te", "4b", 0.5, 0.5, 0.5], ["O", "24e", 0.2661, 0, 0]], "relaxed_in": "r²SCAN", "before_relaxation": {"source": "a guess, made by putting other elements into another crystal's structure, with its cell estimated from like compounds, by learned potentials and a fit to DFT's volumes", "space_group": "Fm-3m", "cell": {"a": 8.279}, "sites": [["K", "8c", 0.25, 0.25, 0.25], ["Po", "4a", 0, 0, 0], ["Te", "4b", 0.5, 0.5, 0.5], ["O", "24e", 0.2657, 0, 0]]}}, "values": {"formation_energy_eV_per_atom": -1.423, "energy_above_hull_meV_per_atom": 0, "cohesive_energy_eV_per_atom": 3.74, "band_gap_eV": 1.55, "gap_is_direct": false, "least_direct_gap_eV": 2.27, "density_g_per_cm3": 6.0, "volume_Å3_per_atom": 14.14, "magnetic_order": "none", "formation_energy_with_spin_orbit_eV_per_atom": -1.337, "band_gap_with_spin_orbit_eV": 1.27, "least_direct_gap_with_spin_orbit_eV": 2.03, "dimensions_of_bonding": 3, "is_polar": false, "nearest_neighbours_Å": {"Te–O": 1.93, "Po–O": 2.2, "K–O": 2.93}, "neighbours": {"K": "12 O at 2.93 Å [KO₁₂ cuboctahedron]", "Po": "6 O at 2.20 Å [PoO₆ octahedron]", "Te": "6 O at 1.93 Å [TeO₆ octahedron]", "O": "1 Te at 1.93 Å, 1 Po at 2.20 Å (Te–O–Po 180°) and 4 K at 2.93 Å"}, "shortest_distances_of_other_pairs_Å": {"K–Po": 3.58}, "lowest_mixture_of_other_formulas": [{"formula": "K2TeO4", "space_group": "C2/c", "share_of_atoms": 0.7, "formation_energy_eV_per_atom": -1.558, "structure_is_from": "our own calculations"}, {"formula": "PoO2", "space_group": "Pbca", "share_of_atoms": 0.3, "formation_energy_eV_per_atom": -1.09, "structure_is_by_analogy": true}], "energy_above_that_mixture_meV_per_atom": -5}, "notes_on_the_results": {"notes": ["Through its 6 O, Po shares corners with 6 Te. Through its 6 O, Te shares corners with 6 Po. That count leaves out K.", "The formation energy is relative to bcc K, simple cubic Po, trigonal Te and O₂ molecules.", "The PoO₂ in the mixture lies 73 meV per atom below a measured form, which is in space group Fm-3m (COD 1534201).", "The relaxed crystal is itself among the listed phases, one built by analogy with a form of K₂CeTeO₆.", "No moments survive from a start with parallel spins.", "The band gap is indirect, from X to L. The least direct gap lies at L."]}, "run_times": {"relaxation_and_ground_state": ["The learned potential PET-MAD, first guess at the structure, which DFT may not use (10 atoms): 11 s on 4 vCPUs (Intel Xeon).", "Our DFT code, r²SCAN single point, 3 runs (10 atoms): from 4 s (7×7×7 k-mesh) to 6 s (4×4×4 k-mesh, spin-polarised) on 4 vCPUs, summing to 15 s.", "Our DFT code, r²SCAN relaxation (10 atoms, 4×4×4 k-mesh, 7 steps): 28 s on 4 vCPUs (Intel Xeon).", "Our DFT code, r²SCAN single point with band energies, 2 runs (10 atoms, 4×4×4 k-mesh): 3 s (bands at 21 k-points) and 10 s (bands at 34 k-points) on 4 vCPUs.", "Our DFT code, r²SCAN+SOC single point with band energies (10 atoms, 4×4×4 k-mesh, bands at 7 k-points): 14 s on 4 vCPUs (AMD EPYC).", "Our DFT code, r²SCAN+SOC single point with band energies (10 atoms, 4×4×4 k-mesh, with a search for the band edges over many further k-points): 44 s on 16 vCPUs (Intel Xeon).", "Together these used 17 vCPU-minutes."]}}